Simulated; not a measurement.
{"formula": "Mn2PtTe6", "space_group": "P-31m", "property": "magnetic moments under pressure", "method": {"name": "r²SCAN+rVV10, from cells of slightly less and more volume with the shape and atoms relaxed, at 0 K", "program": "dft", "known_error": "In our tests of r²SCAN on three strongly magnetic metals, the net moment's fall with pressure was within 12% of the measured one in two of them, but three times too small in YFe₂, and in 29 crystals whose d ln m/d ln V was 1 or more, another meta-GGA found no magnetic order in half, and typically differed by a factor of two in the rest."}, "notes": ["Its molecules, chains or layers are only weakly bound to one another, so the modulus, and any slope per GPa, is rough.", "The values leave out spin–orbit coupling.", "The remaining notes are on the crystal's structure and ground state.", "r²SCAN+rVV10 can give a metal moments that are too large, or that the real one lacks, and can choose the wrong order."], "values": {"log_moment_slope_with_log_volume": 0.55, "hydrostatic_bulk_modulus_GPa": 33.8}, "structure": {"cell": {"a": 6.888, "c": 5.726}, "sites": [["Mn", "2c", "1/3", "2/3", 0], ["Pt", "1a", 0, 0, 0], ["Te", "6k", 0.3302, 0, 0.2535]], "relaxed_in": "r²SCAN+rVV10", "starting_structure": "a calculated one from the Alexandria database"}, "ground_state": {"method": "r²SCAN+rVV10", "program": "dft", "energy_above_hull_meV_per_atom": 28, "magnetic_order": "ferromagnetic"}, "notes_on_the_results": {"notes": ["With 2% less and more volume (steps of 0.02 in ln V), and the shape and atoms relaxed, in the same magnetic order, the pressure changes by +0.75 and −0.61 GPa, which is a bulk modulus of 33.8 GPa. Each 1% of volume changes a by 0.14% and c by 0.72%.", "The integral of the spin density's size, which is 1.01 μB per atom, changes by −1.15% when squeezed and by +1.03% when stretched, so d ln m/d ln V is 0.55. The net moment changes by +0.024 and −0.018 μB per formula unit."]}, "run_times": {"this_property": ["r²SCAN+rVV10 relaxation in a fixed cell, 7 runs (9 atoms, 441 k-points, spin-polarised): from 13 s (2 steps) to 34 s (3 steps) on 16 vCPUs, summing to 2.2 min."]}}